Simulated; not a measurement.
{"subject": "A step of wet etching: the Si–F bond of Si(OSiH₃)₃–F, attacked in water by water, helped by NH₃, with 3 further water molecules", "context": "The cluster is a free molecule that stands for one site of fluorinated SiO₂, with no lattice to hold it. The etchant is met in ammonia and the SC-1 clean. Clusters and etchants are crossed systematically, so this needn't be a workable etch, and one step's rate isn't a film's etch rate.", "cluster_smiles": "[SiH3]O[Si:1](O[SiH3])(O[SiH3])[F:2]", "etchant_smiles": "[OH2:3].N", "numbered_atoms": "1 is the centre, 2 leaves it, and 3 or an atom like it attacks. Protons on N, O, S and halogens are free to move, so the names are of the starting forms.", "total_charge": 0, "method": {"search": "A learned potential (OrbMol-v2), with a correction for the solvent that we fitted to DFT, searched at random for the complexes, intermediates and saddles, with protons passing directly or by way of the other molecules. It kept only paths on which the named etchant breaks the named bond, though a water may bind the centre too, and which leave the cluster's other bonds whole. So an attack by another of the molecules, on another bond or on a capping group may be faster. Most of that search ran on a quicker network that we taught to copy the potential, which then refined the lowest. All structures are closed shells, so no path by way of radicals, or of the solid's own electrons and holes, was searched.", "structures_and_vibrations": "B3LYP-D4 in PySCF, in a C-PCM continuum of water with SMD's radii (but at least 2 Å for metals), then converged the lowest candidates, followed each saddle downhill to both its ends by relaxations in short steps, and gave the vibrations, by differences of its forces. Its basis is def2-SVP on H to F, and def2-TZVP on heavier atoms without the main groups' f functions, with diffuse functions on N, chalcogens and halogens. Every structure, vibration and energy here is from DFT or beyond. ", "energies": "Final energies are single points by PySCF, in the def2-TZVPD basis with density fitting, in SMD's continuum of water at 25 °C, with SMD18's radii for Br and I and at least 2 Å for each metal. Elements past Kr have def2's scalar-relativistic core potentials, and there is no other relativity, no spin–orbit coupling and no counterpoise correction. The second continuum is C-PCM, with 1.2 times the van der Waals radii (1.32 Å for H, and at least 2.4 Å for metals) and no surface tensions. The values in a vacuum are on the same structures. There most ions with two or more negative charges don't bind their last electrons, which only the basis holds in. CCSD(T) is a composite estimate of its basis limit in a vacuum, with ωB97M-V's solvation energy added: Hartree–Fock in quadruple zeta, MP2's correlation extrapolated from triple and quadruple zeta (both by PySCF), and Psi4's DLPNO-CCSD(T) less its local MP2 in triple zeta, with its normal cut-offs, but for a tight one on pairs and looser ones on triples. The bases are jun-cc-pV(n+d)Z for H, B to F and Al to Cl, cc-pwCVnZ for the d block, and aug-cc-pwCVnZ less its highest diffuse shell for the heavier p block, with core potentials from Cu on. The d block's outer cores and the heavier p block's d shells are correlated, and other cores are frozen. On 14 small reactions of ours, the local approximation was 0.014 eV (0.6% of their mean size) from canonical CCSD(T) on average, and at most 0.04 eV (3%), and bound every complex a little too weakly.", "charges_and_bond_orders": "Charges, Wiberg's bond orders (both in intrinsic atomic orbitals) and frontier levels are ωB97M-V's in SMD. Atoms are numbered by their lines in that point's own structure, and angles are in degrees.", "free_energies": "A free energy adds to each method's energy the zero-point and thermal terms of a rigid rotor and harmonic oscillator, with Grimme's free-rotor entropy for soft modes, at 1 mol/L. Each state is the lowest arrangement that was found for it, with no symmetry number or entropy of conformers, so values are for one bond. Changes of conformer and of hydrogen bonds, the moves of protons away from an intermediate's centre or within the reactants' and products' complexes, and a metal's uptake of water are all taken to be fast.", "barriers_and_rates": "The barrier is the largest rise in free energy along the path, from the separate reactants, their complex, or any intermediate that is reached before that rise's top. B3LYP-D4, with estimated thermal terms, judges which minima off the path are so reached. But where such a minimum seemed deep enough to raise the barrier, and its way in lay within about 30 kJ/mol of that top, ωB97M-V at 25 °C settles it for all methods. Every method's barrier is along the path that is lowest by ωB97M-V, which needn't be its own lowest. Rates are Eyring's, with no tunnelling or recrossing. The continuum is that of pure water at 25 °C at every temperature, which is a rough stand-in for a hot or concentrated bath, and its own entropy is counted in the energy. Bringing molecules together costs a gas's entropy here, so a barrier from the separate reactants probably grows too fast with temperature, by roughly 15 kJ/mol in 100 K, and these rates give no reliable activation energy."}, "known_errors": "These calculations missed their check against measurements, in every method. On 31 measured rates of molecules in water, ωB97M-V's barriers are 13 kJ/mol (17%) off on average, which is over a hundredfold in rate. It orders 49 of 53 clearly different pairs of molecules' rates rightly, but its differences are about as far off as the measured ones are large. Against 19 etch rates of Si, Ge and their compounds, each taken as one site's barrier, it's 27 kJ/mol (30%) off, and orders only 16 of 21 clear pairs rightly, so it doesn't predict selectivities. Its 22 activation energies are 30 kJ/mol (51%) too low on average. No molecule tested an oxidation, fluoride's attack on Si, or any bond of Si or Ge but Si–O, and nothing tested HfO₂, ZrO₂, a low-k film or any III–V compound but AlN. Water's own path also runs in such a bath, so a barrier above water's doesn't mean that this etchant slows the step. In our own tests, three new searches in place of the one, with an earlier and less thorough way of following them up, moved 102 barriers by 4 kJ/mol (6%) on average, 13 of them by over 10, and by at most 26. Converging and vibrating the structures again in a triple-zeta basis on every atom moved 21 smaller cases' barriers by 1.2 kJ/mol (1.4%) on average, and by at most 4. The forces leave out the grid's response. Adding it, on a finer grid, moved 34 structures' free energies by 0.3 kJ/mol on average (0.4% of a typical barrier), and by at most 3.", "separate_reactants": {"about": "The zero of every level is the cluster alone at 1 mol/L, and the etchant together with its waters at 1 mol/L, each in the continuum.", "cluster": {"centre": "Si2", "centre's_charge": 2.02, "centre's_neighbours": [{"atoms": "Si2–F1", "group": "F, which leaves", "length_ang": 1.605, "bond_order": 0.63, "charge": -0.58, "hydrogen_bonds_accepted": 0}, {"atoms": "Si2–O3", "group": "O(Si)", "length_ang": 1.606, "bond_order": 0.75, "charge": -1.02, "hydrogen_bonds_accepted": 0, "angle_from_the_leaving_atom": 107}, {"atoms": "Si2–O5", "group": "O(Si)", "length_ang": 1.606, "bond_order": 0.75, "charge": -1.02, "hydrogen_bonds_accepted": 0, "angle_from_the_leaving_atom": 107}, {"atoms": "Si2–O7", "group": "O(Si)", "length_ang": 1.605, "bond_order": 0.75, "charge": -1.02, "hydrogen_bonds_accepted": 0, "angle_from_the_leaving_atom": 107}], "highest_filled_eV": -11.24, "lowest_empty_eV": 0.705}, "etchant_with_its_waters": {"molecules": "NH₃ + 4 H₂O", "highest_filled_eV": -10.638, "imaginary_modes_counted_as_real_per_cm": ["34i"]}}, "mechanism": "associative: the centre takes a new group, and the bond breaks afterwards", "lowest_path_found": [{"point": "the reactants' complex", "molecules": "Si₄H₉O₃F + NH₃ + 4 H₂O", "free_energy_at_25_C_kJ_per_mol": {"ωB97M-V": 29.4, "PBE0-D3(BJ)": 31.4, "r²SCAN-D4": 28.1, "LC-ωPBE-D3(BJ)": 30.0, "ωB97M-V in C-PCM": 35.5}, "energy_without_thermal_terms_by_ωB97M-V_kJ_per_mol": -38.3, "centre": "Si3", "centre's_charge": 2.0, "centre's_neighbours": [{"atoms": "Si3–F8", "group": "F, which leaves", "length_ang": 1.612, "bond_order": 0.62, "charge": -0.58, "hydrogen_bonds_accepted": 0}, {"atoms": "Si3–O2", "group": "O(Si)", "length_ang": 1.609, "bond_order": 0.75, "charge": -1.01, "hydrogen_bonds_accepted": 0, "angle_from_the_leaving_atom": 106}, {"atoms": "Si3–O4", "group": "O(Si)", "length_ang": 1.605, "bond_order": 0.76, "charge": -1.01, "hydrogen_bonds_accepted": 0, "angle_from_the_leaving_atom": 105}, {"atoms": "Si3–O6", "group": "O(Si)", "length_ang": 1.605, "bond_order": 0.75, "charge": -1.01, "hydrogen_bonds_accepted": 0, "angle_from_the_leaving_atom": 106}]}, {"point": "saddle 1", "what": "Between the two ends of its descents, Si3–O12 forms.", "unstable_mode_per_cm": "125i", "that_mode_mostly_changes": ["Si3–O12"], "free_energy_at_25_C_kJ_per_mol": {"ωB97M-V": 47.7, "PBE0-D3(BJ)": 51.9, "r²SCAN-D4": 45.4, "LC-ωPBE-D3(BJ)": 50.4, "ωB97M-V in C-PCM": 51.7}, "energy_without_thermal_terms_by_ωB97M-V_kJ_per_mol": -27.7, "centre": "Si3", "centre's_charge": 1.95, "centre's_neighbours": [{"atoms": "Si3–F8", "group": "F, which leaves", "length_ang": 1.657, "bond_order": 0.56, "charge": -0.61, "hydrogen_bonds_accepted": 0}, {"atoms": "Si3–O2", "group": "O(Si)", "length_ang": 1.625, "bond_order": 0.72, "charge": -1.01, "hydrogen_bonds_accepted": 0, "angle_from_the_leaving_atom": 97}, {"atoms": "Si3–O4", "group": "O(Si)", "length_ang": 1.623, "bond_order": 0.73, "charge": -1.01, "hydrogen_bonds_accepted": 0, "angle_from_the_leaving_atom": 97}, {"atoms": "Si3–O6", "group": "O(Si)", "length_ang": 1.629, "bond_order": 0.72, "charge": -1.01, "hydrogen_bonds_accepted": 0, "angle_from_the_leaving_atom": 98}, {"atoms": "Si3–O12", "group": "OH₂", "length_ang": 2.265, "bond_order": 0.21, "charge": -0.75, "hydrogen_bonds_accepted": 0, "angle_from_the_leaving_atom": 179}]}, {"point": "intermediate 1", "what": "an adduct", "molecules": "Si₄H₁₁O₄F + NH₃ + 3 H₂O", "free_energy_at_25_C_kJ_per_mol": {"ωB97M-V": 38.2, "PBE0-D3(BJ)": 40.4, "r²SCAN-D4": 31.7, "LC-ωPBE-D3(BJ)": 38.5, "ωB97M-V in C-PCM": 42.2}, "energy_without_thermal_terms_by_ωB97M-V_kJ_per_mol": -37.8, "centre": "Si3", "centre's_charge": 1.91, "centre's_neighbours": [{"atoms": "Si3–F8", "group": "F, which leaves", "length_ang": 1.725, "bond_order": 0.48, "charge": -0.62, "hydrogen_bonds_accepted": 0}, {"atoms": "Si3–O2", "group": "O(Si)", "length_ang": 1.651, "bond_order": 0.69, "charge": -1.02, "hydrogen_bonds_accepted": 0, "angle_from_the_leaving_atom": 92}, {"atoms": "Si3–O4", "group": "O(Si)", "length_ang": 1.653, "bond_order": 0.69, "charge": -1.02, "hydrogen_bonds_accepted": 0, "angle_from_the_leaving_atom": 93}, {"atoms": "Si3–O6", "group": "O(Si)", "length_ang": 1.651, "bond_order": 0.7, "charge": -1.02, "hydrogen_bonds_accepted": 0, "angle_from_the_leaving_atom": 92}, {"atoms": "Si3–O12", "group": "OH₂", "length_ang": 1.877, "bond_order": 0.41, "charge": -0.72, "hydrogen_bonds_accepted": 0, "angle_from_the_leaving_atom": 179}]}, {"point": "saddle 2", "what": "Between the two ends of its descents, H33 moves from O13 to N10.", "unstable_mode_per_cm": "426i", "that_mode_mostly_changes": ["N10–H33", "O13–H33"], "free_energy_at_25_C_kJ_per_mol": {"ωB97M-V": 26.5, "PBE0-D3(BJ)": 27.3, "r²SCAN-D4": 18.0, "LC-ωPBE-D3(BJ)": 22.8, "ωB97M-V in C-PCM": 34.7}, "energy_without_thermal_terms_by_ωB97M-V_kJ_per_mol": -34.4, "note": "By ωB97M-V, with the thermal terms, it lies under a neighbouring minimum, and so is no barrier from that side.", "centre": "Si3", "centre's_charge": 1.9, "centre's_neighbours": [{"atoms": "Si3–F8", "group": "F, which leaves", "length_ang": 1.753, "bond_order": 0.46, "charge": -0.62, "hydrogen_bonds_accepted": 0}, {"atoms": "Si3–O2", "group": "O(Si)", "length_ang": 1.66, "bond_order": 0.68, "charge": -1.02, "hydrogen_bonds_accepted": 0, "angle_from_the_leaving_atom": 90}, {"atoms": "Si3–O4", "group": "O(Si)", "length_ang": 1.661, "bond_order": 0.69, "charge": -1.02, "hydrogen_bonds_accepted": 0, "angle_from_the_leaving_atom": 90}, {"atoms": "Si3–O6", "group": "O(Si)", "length_ang": 1.664, "bond_order": 0.68, "charge": -1.02, "hydrogen_bonds_accepted": 0, "angle_from_the_leaving_atom": 91}, {"atoms": "Si3–O13", "group": "OH₂", "length_ang": 1.806, "bond_order": 0.48, "charge": -0.77, "hydrogen_bonds_accepted": 0, "angle_from_the_leaving_atom": 178}], "other_changing_bonds": [{"atoms": "N10–H33", "length_ang": 1.38, "bond_order": 0.36}, {"atoms": "O13–H33", "length_ang": 1.14, "bond_order": 0.49}]}, {"point": "intermediate 2", "what": "an adduct", "molecules": "Si₄H₁₀O₄F⁻ + NH₄⁺ + 3 H₂O", "free_energy_at_25_C_kJ_per_mol": {"ωB97M-V": 11.2, "PBE0-D3(BJ)": 15.7, "r²SCAN-D4": 6.6, "LC-ωPBE-D3(BJ)": 10.8, "ωB97M-V in C-PCM": 17.0}, "energy_without_thermal_terms_by_ωB97M-V_kJ_per_mol": -77.3, "centre": "Si3", "centre's_charge": 1.89, "centre's_neighbours": [{"atoms": "Si3–F8", "group": "F, which leaves", "length_ang": 1.792, "bond_order": 0.43, "charge": -0.62, "hydrogen_bonds_accepted": 1}, {"atoms": "Si3–O2", "group": "O(Si)", "length_ang": 1.752, "bond_order": 0.54, "charge": -1.01, "hydrogen_bonds_accepted": 1, "angle_from_the_leaving_atom": 179}, {"atoms": "Si3–O4", "group": "O(Si)", "length_ang": 1.666, "bond_order": 0.67, "charge": -1.01, "hydrogen_bonds_accepted": 0, "angle_from_the_leaving_atom": 89}, {"atoms": "Si3–O6", "group": "O(Si)", "length_ang": 1.662, "bond_order": 0.67, "charge": -1.02, "hydrogen_bonds_accepted": 0, "angle_from_the_leaving_atom": 87}, {"atoms": "Si3–O11", "group": "OH", "length_ang": 1.682, "bond_order": 0.69, "charge": -0.88, "hydrogen_bonds_accepted": 1, "angle_from_the_leaving_atom": 88}]}, {"point": "saddle 3", "what": "Between the two ends of its descents, Si3–F8 breaks.", "unstable_mode_per_cm": "139i", "that_mode_mostly_changes": ["Si3–F8"], "free_energy_at_25_C_kJ_per_mol": {"ωB97M-V": 25.3, "PBE0-D3(BJ)": 30.0, "r²SCAN-D4": 19.9, "LC-ωPBE-D3(BJ)": 25.2, "ωB97M-V in C-PCM": 31.8}, "energy_without_thermal_terms_by_ωB97M-V_kJ_per_mol": -55.6, "centre": "Si3", "centre's_charge": 1.89, "centre's_neighbours": [{"atoms": "Si3–F8", "group": "F, which leaves", "length_ang": 2.221, "bond_order": 0.2, "charge": -0.64, "hydrogen_bonds_accepted": 2}, {"atoms": "Si3–O2", "group": "O(Si)", "length_ang": 1.676, "bond_order": 0.63, "charge": -1.03, "hydrogen_bonds_accepted": 0, "angle_from_the_leaving_atom": 179}, {"atoms": "Si3–O4", "group": "O(Si)", "length_ang": 1.637, "bond_order": 0.72, "charge": -1.0, "hydrogen_bonds_accepted": 0, "angle_from_the_leaving_atom": 80}, {"atoms": "Si3–O6", "group": "O(Si)", "length_ang": 1.642, "bond_order": 0.7, "charge": -1.01, "hydrogen_bonds_accepted": 0, "angle_from_the_leaving_atom": 81}, {"atoms": "Si3–O11", "group": "OH", "length_ang": 1.648, "bond_order": 0.74, "charge": -0.88, "hydrogen_bonds_accepted": 1, "angle_from_the_leaving_atom": 83}]}, {"point": "the products' complex", "molecules": "Si₄H₁₀O₄ + F⁻ + NH₄⁺ + 3 H₂O", "free_energy_at_25_C_kJ_per_mol": {"ωB97M-V": 5.9, "PBE0-D3(BJ)": -3.6, "r²SCAN-D4": -4.0, "LC-ωPBE-D3(BJ)": -2.9, "ωB97M-V in C-PCM": 14.0}, "energy_without_thermal_terms_by_ωB97M-V_kJ_per_mol": -70.0, "centre": "Si3", "centre's_charge": 1.93, "centre's_neighbours": [{"atoms": "Si3–F8", "group": "F, which leaves", "length_ang": 3.552, "bond_order": 0, "charge": -0.68, "hydrogen_bonds_accepted": 3}, {"atoms": "Si3–O2", "group": "O(Si)", "length_ang": 1.622, "bond_order": 0.72, "charge": -1.01, "hydrogen_bonds_accepted": 0}, {"atoms": "Si3–O4", "group": "O(Si)", "length_ang": 1.643, "bond_order": 0.68, "charge": -1.01, "hydrogen_bonds_accepted": 1}, {"atoms": "Si3–O6", "group": "O(Si)", "length_ang": 1.622, "bond_order": 0.73, "charge": -1.01, "hydrogen_bonds_accepted": 0}, {"atoms": "Si3–O11", "group": "OH", "length_ang": 1.611, "bond_order": 0.82, "charge": -0.94, "hydrogen_bonds_accepted": 0}]}], "barrier": {"at_25_C_kJ_per_mol": {"ωB97M-V": 47.7}, "range_over_the_methods_kJ_per_mol": 6.5, "that_range_as_percent_of_ωB97M-V's_barrier": 14, "by_ωB97M-V_it_runs": "from the separate reactants to saddle 1", "its_parts_by_ωB97M-V_kJ_per_mol": {"energy_in_a_vacuum": -48.9, "the_continuum": 21.2, "zero_point_energy": 12.0, "thermal_enthalpy": -3.5, "minus_T_times_entropy": 67.0}, "the_same_rise_by_the_structures'_B3LYP-D4_kJ_per_mol": 54.4}, "rates": [{"celsius": 25, "barrier_by_ωB97M-V_kJ_per_mol": 47.7, "log10_of_the_rate_per_second_with_1_mol_per_L_of_etchant": {"ωB97M-V": 4.4, "PBE0-D3(BJ)": 3.7, "r²SCAN-D4": 4.8, "LC-ωPBE-D3(BJ)": 4.0, "ωB97M-V in C-PCM": 3.7}, "log10_of_the_dilute_rate_constant_from_the_separate_reactants_by_ωB97M-V_L_per_mol_s": 4.4}, {"celsius": 80, "barrier_by_ωB97M-V_kJ_per_mol": 59.8, "log10_of_the_rate_per_second_with_1_mol_per_L_of_etchant": {"ωB97M-V": 4.0, "PBE0-D3(BJ)": 3.4, "r²SCAN-D4": 4.4, "LC-ωPBE-D3(BJ)": 3.6, "ωB97M-V in C-PCM": 3.4}}], "another_path": {"mechanism": "associative: the centre takes a new group, and the bond breaks afterwards", "points": ["the reactants' complex", {"point": "saddle 4", "what": "Between the two ends of its descents, Si3–O13 forms and H33 moves from O13 to N10.", "unstable_mode_per_cm": "141i", "that_mode_mostly_changes": ["Si3–O13"], "free_energy_at_25_C_kJ_per_mol": {"ωB97M-V": 53.3, "PBE0-D3(BJ)": 58.6, "r²SCAN-D4": 52.6, "LC-ωPBE-D3(BJ)": 54.5, "ωB97M-V in C-PCM": 59.5}, "energy_without_thermal_terms_by_ωB97M-V_kJ_per_mol": -13.1, "centre": "Si3", "centre's_charge": 1.94, "centre's_neighbours": [{"atoms": "Si3–F8", "group": "F, which leaves", "length_ang": 1.654, "bond_order": 0.56, "charge": -0.61, "hydrogen_bonds_accepted": 0}, {"atoms": "Si3–O2", "group": "O(Si)", "length_ang": 1.625, "bond_order": 0.73, "charge": -1.01, "hydrogen_bonds_accepted": 0, "angle_from_the_leaving_atom": 98}, {"atoms": "Si3–O4", "group": "O(Si)", "length_ang": 1.635, "bond_order": 0.7, "charge": -1.0, "hydrogen_bonds_accepted": 1, "angle_from_the_leaving_atom": 98}, {"atoms": "Si3–O6", "group": "O(Si)", "length_ang": 1.616, "bond_order": 0.74, "charge": -1.0, "hydrogen_bonds_accepted": 0, "angle_from_the_leaving_atom": 98}, {"atoms": "Si3–O13", "group": "OH₂", "length_ang": 2.286, "bond_order": 0.21, "charge": -0.73, "hydrogen_bonds_accepted": 1, "angle_from_the_leaving_atom": 179}], "other_changing_bonds": [{"atoms": "O13–H33", "length_ang": 1.022, "bond_order": 0.67}], "other_imaginary_modes_counted_as_real_per_cm": ["53i"]}, "intermediate 2", "saddle 3", "the products' complex"], "barrier_at_25_C_kJ_per_mol": {"ωB97M-V": 53.3, "PBE0-D3(BJ)": 58.6, "r²SCAN-D4": 52.6, "LC-ωPBE-D3(BJ)": 54.5, "ωB97M-V in C-PCM": 59.5}}, "net_reaction": {"about": "That bond's reaction with the neutral reagent, between separate molecules in the continuum with no explicit water, each at 1 mol/L but for water, which is pure. Against eight measured equilibria, ωB97M-V's net reactions are 28 kJ/mol (109%) too favourable for the four in which HF replaces a borate's OH, and 6 (47%) off on average for the rest. Against the NBS tables (Wagman et al., J. Phys. Chem. Ref. Data 11, Suppl. 2, 1982), ωB97M-V in SMD hydrates a lone HF 14 kJ/mol (43%) too weakly, and a water 4 kJ/mol (16%) too strongly, which by itself makes the side with HF too high.", "smiles": "F[Si](O[SiH3])(O[SiH3])O[SiH3] + O >> F + O[Si](O[SiH3])(O[SiH3])O[SiH3]", "free_energy_at_25_C_kJ_per_mol": {"ωB97M-V": 32.2, "PBE0-D3(BJ)": 30.5, "r²SCAN-D4": 34.5, "LC-ωPBE-D3(BJ)": 30.3, "CCSD(T)": 33.7, "ωB97M-V in C-PCM": 30.3}, "energy_without_thermal_terms_by_ωB97M-V_kJ_per_mol": 39.8}, "starts_in_the_search": 9830, "series": ["Si–F, with OH or OSiH₃ on the centre, in which what changes is the number of OSiH₃ groups on the centre", "Si(OSiH₃)₃–F with each etchant"], "structures_ang": {"the separate cluster": ["F -1.086 2.367 -0.563", "Si -0.433 0.937 -0.238", "O 0.934 1.213 0.558", "Si 2.558 0.988 0.772", "O -1.490 0.125 0.658", "Si -1.911 -0.629 2.069", "O -0.168 0.209 -1.644", "Si -0.313 -1.086 -2.662", "H 3.202 2.317 0.859", "H 2.765 0.236 2.030", "H 3.104 0.226 -0.376", "H -2.403 -1.984 1.737", "H -2.980 0.158 2.723", "H -0.724 -0.715 2.952", "H 1.004 -1.755 -2.765", "H -0.735 -0.583 -3.988", "H -1.322 -2.026 -2.122"], "the reactants' complex": ["Si -2.485 -0.770 -1.825", "O -1.476 0.520 -1.589", "Si -0.938 1.642 -0.569", "O -1.913 1.864 0.686", "Si -2.558 1.428 2.142", "O 0.593 1.392 -0.156", "Si 2.151 1.890 0.061", "F -0.968 3.029 -1.389", "O 2.974 -1.536 1.473", "N 1.337 -0.637 -2.882", "O 0.940 -0.426 3.081", "O -0.795 -1.065 1.052", "O 1.154 -2.050 -0.586", "H -3.159 -0.566 -3.129", "H -3.493 -0.832 -0.744", "H -1.692 -2.016 -1.868", "H -1.483 1.270 3.145", "H -3.334 0.176 2.008", "H -3.461 2.528 2.551", "H 2.464 1.864 1.506", "H 2.300 3.271 -0.460", "H 3.047 0.976 -0.677", "H 2.406 -1.738 0.697", "H 2.351 -1.113 2.103", "H 2.172 -0.047 -2.907", "H 0.530 -0.013 -2.943", "H 1.346 -1.196 -3.738", "H 0.255 -0.608 2.390", "H 0.985 0.540 3.137", "H -0.137 -1.474 0.435", "H -1.404 -1.779 1.289", "H 1.231 -1.541 -1.464", "H 1.059 -2.982 -0.830"], "saddle 1": ["Si -2.392 -0.645 -2.015", "O -1.600 0.602 -1.289", "Si -1.055 1.233 0.105", "O -2.024 1.204 1.408", "Si -3.034 0.321 2.360", "O 0.556 1.281 0.344", "Si 1.805 2.352 0.249", "F -1.267 2.830 -0.285", "O 2.925 -1.423 1.233", "N 1.392 0.171 -2.895", "O 0.795 -0.951 2.893", "O -0.739 -0.945 0.640", "O 1.312 -1.704 -0.961", "H -3.517 -1.106 -1.169", "H -1.466 -1.771 -2.271", "H -2.916 -0.139 -3.305", "H -3.895 -0.556 1.533", "H -3.879 1.280 3.110", "H -2.258 -0.501 3.317", "H 3.050 1.601 0.529", "H 1.638 3.431 1.251", "H 1.878 2.944 -1.109", "H 2.411 -1.513 0.392", "H 3.462 -0.625 1.114", "H 2.227 0.760 -2.871", "H 0.588 0.793 -2.790", "H 1.340 -0.222 -3.837", "H 1.626 -1.130 2.383", "H 0.702 -1.701 3.499", "H -0.282 -0.986 1.518", "H -0.052 -1.302 0.019", "H 1.305 -2.571 -1.392", "H 1.364 -1.014 -1.711"], "intermediate 1": ["Si -1.472 3.002 0.958", "O -0.295 1.893 0.643", "Si 0.143 0.988 -0.667", "O -0.424 -0.559 -0.803", "Si -1.731 -1.277 -1.500", "O 1.292 1.517 -1.729", "Si 1.268 2.261 -3.199", "F -1.141 1.624 -1.627", "O 2.881 -1.587 -0.821", "N -2.063 -0.980 2.361", "O 1.447 -3.238 0.800", "O 1.556 0.338 0.383", "O 0.611 -1.110 2.344", "H -1.265 3.464 2.351", "H -1.377 4.164 0.041", "H -2.820 2.392 0.847", "H -1.646 -2.723 -1.189", "H -1.722 -1.095 -2.972", "H -2.996 -0.737 -0.947", "H 0.524 1.453 -4.196", "H 2.678 2.392 -3.637", "H 0.662 3.611 -3.106", "H 3.830 -1.629 -0.627", "H 2.464 -2.296 -0.266", "H -2.471 -0.937 3.298", "H -2.458 -1.810 1.911", "H -2.420 -0.171 1.849", "H 1.148 -2.550 1.443", "H 1.911 -3.901 1.333", "H 2.135 -0.326 -0.105", "H 1.224 -0.156 1.199", "H -0.412 -1.047 2.385", "H 0.936 -0.971 3.246"], "saddle 2": ["Si 2.128 -0.192 3.386", "O 0.940 0.407 2.417", "Si 0.112 -0.178 1.101", "O -1.384 -0.888 1.236", "Si -1.898 -2.442 1.414", "O 0.790 -0.011 -0.409", "Si 1.771 -0.957 -1.329", "F 0.882 -1.741 1.295", "O -0.360 -0.224 -4.576", "N 0.916 3.379 0.874", "O -2.066 -0.761 -2.481", "O -2.368 1.570 -1.112", "O -0.685 1.436 0.961", "H 1.658 -1.359 4.171", "H 2.500 0.895 4.325", "H 3.328 -0.576 2.603", "H -3.380 -2.398 1.453", "H -1.406 -3.042 2.678", "H -1.478 -3.287 0.269", "H 1.131 -2.253 -1.660", "H 3.076 -1.203 -0.669", "H 2.016 -0.217 -2.593", "H -0.260 -0.973 -5.185", "H 0.543 -0.033 -4.277", "H 1.841 3.068 0.566", "H 1.030 3.805 1.797", "H 0.613 4.116 0.232", "H -1.421 -0.614 -3.214", "H -1.686 -1.477 -1.949", "H -3.297 1.613 -0.838", "H -2.281 0.710 -1.601", "H -1.333 1.504 0.204", "H 0.028 2.324 0.910"], "intermediate 2": ["Si 1.791 2.844 -0.145", "O 0.989 1.457 -0.507", "Si -0.453 0.811 0.251", "O -0.554 2.118 1.280", "Si -1.517 2.570 2.533", "O 0.312 -0.567 0.778", "Si 1.861 -1.108 0.837", "F -1.952 0.163 0.990", "O -0.247 -1.272 -2.817", "N -1.810 -2.598 1.161", "O -1.257 0.802 -1.226", "O 2.048 0.294 -2.782", "O -0.312 -3.350 -1.068", "H 2.297 2.870 1.250", "H 2.964 2.903 -1.056", "H 0.969 4.058 -0.381", "H -2.917 2.792 2.095", "H -1.498 1.567 3.626", "H -0.973 3.849 3.051", "H 2.395 -1.418 -0.508", "H 2.753 -0.123 1.498", "H 1.851 -2.353 1.643", "H -0.263 -2.609 -1.729", "H -0.712 -0.565 -2.317", "H -1.285 -2.860 2.002", "H -1.918 -1.564 1.139", "H -2.728 -3.052 1.187", "H 1.969 0.958 -3.483", "H -2.187 0.546 -1.140", "H 0.647 -0.877 -2.932", "H 1.670 0.728 -1.978", "H -1.276 -2.907 0.308", "H -0.657 -4.109 -1.561"], "saddle 3": ["Si 2.572 2.886 -0.507", "O 1.610 1.577 -0.708", "Si 0.243 0.944 0.026", "O -0.053 2.131 1.115", "Si -1.146 2.415 2.321", "O 0.869 -0.461 0.600", "Si 2.356 -1.166 0.523", "F -1.565 0.118 1.017", "O 0.253 -1.112 -3.037", "N -1.241 -2.513 1.066", "O -0.696 0.839 -1.324", "O -3.370 0.194 -0.823", "O 0.033 -3.247 -1.331", "H 3.120 2.949 0.872", "H 3.698 2.772 -1.465", "H 1.834 4.146 -0.781", "H -2.529 2.562 1.815", "H -1.077 1.409 3.404", "H -0.736 3.723 2.895", "H 2.769 -1.407 -0.880", "H 3.374 -0.318 1.190", "H 2.257 -2.461 1.236", "H 0.120 -2.495 -1.970", "H -0.068 -0.357 -2.491", "H -0.636 -2.793 1.844", "H -1.365 -1.465 1.079", "H -2.148 -2.979 1.170", "H -2.886 0.164 0.041", "H -1.647 0.609 -1.228", "H 1.183 -0.907 -3.223", "H -3.915 0.994 -0.785", "H -0.796 -2.802 0.163", "H -0.417 -3.948 -1.826"], "the products' complex": ["Si -2.812 -1.873 0.359", "O -2.064 -0.431 0.629", "Si -0.847 0.427 1.273", "O 0.543 -0.320 0.814", "Si 2.108 -0.556 1.310", "O -0.934 0.419 2.893", "Si -1.391 -0.349 4.276", "F -0.557 2.434 -1.643", "O 0.166 -1.537 -1.793", "N 2.060 2.138 -1.755", "O -0.889 1.965 0.795", "O 2.560 -0.502 -2.610", "O -1.531 0.340 -2.831", "H -3.994 -1.972 1.247", "H -1.880 -2.990 0.647", "H -3.245 -1.925 -1.055", "H 2.912 0.649 0.997", "H 2.134 -0.813 2.769", "H 2.632 -1.723 0.569", "H -0.188 -0.885 4.954", "H -2.070 0.629 5.156", "H -2.317 -1.460 3.946", "H -0.463 -0.894 -2.208", "H 0.250 -1.223 -0.874", "H 2.292 1.161 -2.059", "H 2.478 2.807 -2.409", "H 1.007 2.272 -1.725", "H 2.454 2.303 -0.822", "H -0.774 2.175 -0.191", "H 3.257 -0.955 -2.112", "H 1.717 -0.952 -2.343", "H -1.173 1.175 -2.418", "H -1.440 0.468 -3.786"], "saddle 4": ["Si 1.233 0.856 3.113", "O 0.583 0.630 1.617", "Si 0.379 1.378 0.189", "O 1.389 0.920 -1.013", "Si 1.360 0.487 -2.611", "O -1.074 1.980 -0.187", "Si -2.523 1.945 -0.961", "F 1.121 2.807 0.565", "O -1.974 -1.531 -2.561", "N -2.407 -0.998 1.664", "O 3.402 -0.715 0.338", "O 1.312 -2.509 0.093", "O -0.631 -0.611 -0.313", "H 0.437 1.856 3.865", "H 1.186 -0.447 3.814", "H 2.637 1.319 3.009", "H 1.358 -0.988 -2.732", "H 0.160 1.056 -3.264", "H 2.587 1.033 -3.234", "H -3.192 3.241 -0.700", "H -2.316 1.777 -2.417", "H -3.366 0.844 -0.446", "H -1.478 -1.200 -1.776", "H -1.355 -2.129 -3.004", "H -2.039 -1.616 2.391", "H -2.620 -0.106 2.117", "H -3.300 -1.396 1.363", "H 2.922 -0.004 -0.127", "H 4.187 -0.883 -0.205", "H 1.174 -2.945 0.947", "H 2.118 -1.953 0.217", "H 0.049 -1.319 -0.176", "H -1.318 -0.779 0.425"]}, "run_times": ["search by a learned potential (OrbMol-v2) plus a model of solvation (33 atoms): 730 s on 32 vCPUs (Intel Xeon).", "convergence of saddles, with the descents to their ends, by B3LYP-D4 in C-PCM water, in PySCF, 4 runs (33 atoms): 791 to 1,097 s each on 16 vCPUs (AMD EPYC).", "relaxation of the lowest candidates by B3LYP-D4 in C-PCM water, in PySCF, 4 runs (33 atoms): 470 to 752 s each on 16 vCPUs (AMD EPYC, Intel Xeon).", "vibrations by B3LYP-D4 in C-PCM water, in PySCF, 8 runs (33 atoms): 786 to 1,262 s each on 32 vCPUs (AMD EPYC, Intel Xeon).", "search by a learned potential (OrbMol-v2) plus a model of solvation, 3 runs (16 to 18 atoms): 192 to 433 s each on 16 vCPUs (AMD EPYC).", "relaxation of the lowest candidates by B3LYP-D4 in C-PCM water, in PySCF, 2 runs (17 to 18 atoms): 213 to 395 s each on 8 vCPUs (AMD EPYC).", "vibrations by B3LYP-D4 in C-PCM water, in PySCF, 2 runs (17 to 18 atoms): 227 to 315 s each on 16 vCPUs (AMD EPYC).", "relaxation of the lowest candidates by B3LYP-D4 in C-PCM water, in PySCF, 3 runs (2 to 16 atoms): 12 to 155 s each on 4 vCPUs (AMD EPYC).", "vibrations by B3LYP-D4 in C-PCM water, in PySCF, 3 runs (2 to 16 atoms): 7 to 267 s each on 4 vCPUs (AMD EPYC).", "search by a learned potential (OrbMol-v2) plus a model of solvation, 2 runs (2 to 3 atoms): 10 to 11 s each on 4 vCPUs (AMD EPYC).", "def2-TZVPD single points in PySCF, in four functionals in SMD water, and in ωB97M-V also in C-PCM and a vacuum, 8 runs (33 atoms): 682 to 855 s each on 8 vCPUs (AMD EPYC).", "def2-TZVPD single points in PySCF, in four functionals in SMD water, and in ωB97M-V also in C-PCM and a vacuum, 5 runs (2 to 18 atoms): 11 to 286 s each on 4 vCPUs (AMD EPYC)."]}